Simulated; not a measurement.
{"formula": "TlLaTeS", "space_group": "R-3m", "property": "relaxed structure and formation energy", "method": {"name": "r²SCAN+rVV10", "program": "our DFT code"}, "notes": ["A learned potential took the relaxation's first steps, and DFT finished it. No distortion of lower symmetry was looked for, except any that an order of spins or orbitals brings, so the crystal may be unstable against one.", "The values with spin–orbit coupling rest on a further run, with no atom moved. All the others leave it out. In our tests on six compounds, our DFT code and VASP differed by 0.01 eV per atom on average in the coupling's effect on the formation energy.", "The hull is built from a list of measured and predicted phases of these elements, in the same method. Most of those were relaxed by a learned potential and then loosely by DFT, which in a few left the potential's cell as it was.", "Without spin–orbit coupling, which lowers free atoms of Tl, Pb, Bi and Po, the cohesive energy is too high.", "Our list of phases has no other structure of this formula, so none was compared.", "The gap in r²SCAN+rVV10 is typically 20 to 30% too narrow, by our tests.", "With spin–orbit coupling a gap in r²SCAN+rVV10 is usually too narrow, so it needn't be nearer the real one than the gap without."], "structure": {"cell": {"a": 4.692, "c": 41.762}, "sites": [["Tl", "6c", 0, 0, 0.197], ["La", "6c", 0, 0, 0.3774], ["Te", "6c", 0, 0, 0.0941], ["S", "6c", 0, 0, 0.3079]], "relaxed_in": "r²SCAN+rVV10", "before_relaxation": {"source": "a calculated one from the Alexandria database", "space_group": "R-3m", "cell": {"a": 4.732, "c": 42.633}, "sites": [["Tl", "6c", 0, 0, 0.1997], ["La", "6c", 0, 0, 0.3761], ["Te", "6c", 0, 0, 0.0918], ["S", "6c", 0, 0, 0.3082]]}}, "values": {"formation_energy_eV_per_atom": -1.563, "energy_above_hull_meV_per_atom": 31, "cohesive_energy_eV_per_atom": 4.6, "band_gap_eV": 1.5, "gap_is_direct": false, "least_direct_gap_eV": 1.86, "density_g_per_cm3": 6.29, "volume_Å3_per_atom": 33.18, "magnetic_order": "none", "formation_energy_with_spin_orbit_eV_per_atom": -1.538, "band_gap_with_spin_orbit_eV": 1.39, "least_direct_gap_with_spin_orbit_eV": 1.57, "dimensions_of_bonding": 3, "is_polar": false, "nearest_neighbours_Å": {"La–S": 2.82, "Tl–Te": 3.23}, "neighbours": {"Tl": "3 Te at 3.23 Å and 3 Tl at 3.71 Å", "La": "4 S (3 at 2.82 and 1 at 2.90 Å) and 3 Te at 3.42 Å", "Te": "3 Tl at 3.23 Å and 3 La at 3.42 Å", "S": "4 La (3 at 2.82 and 1 at 2.90 Å)"}, "lowest_mixture_of_other_formulas": [{"formula": "Tl9LaTe6", "space_group": "I4/m", "share_of_atoms": 0.444, "formation_energy_eV_per_atom": -0.597, "structure_is_from": "the Materials Project"}, {"formula": "La2TeS2", "space_group": "P-3m1", "share_of_atoms": 0.417, "formation_energy_eV_per_atom": -2.344, "structure_is_by_analogy": true}, {"formula": "La2S3", "space_group": "Pnma", "share_of_atoms": 0.139, "formation_energy_eV_per_atom": -2.538, "structure_is_from": "the Materials Project"}], "energy_above_that_mixture_meV_per_atom": 31}, "notes_on_the_results": {"notes": ["Through its 3 Te, Tl shares edges with 3 La, and corners with 6 Tl (Tl–Te–Tl 93°) and 3 La. Through its 3 Te and 4 S, La shares edges with 3 Tl and 9 La, and corners with 3 Tl.", "The formation energy is relative to hcp Tl, double hcp La, trigonal Te and orthorhombic S₈.", "No moments survive from a start with parallel spins.", "The band gap is indirect, from Γ to a point near k = (0.23, 0.38, 1). The least direct gap lies at Γ. Here k is in the reciprocal axes of the conventional cell."], "on_the_method": {"known_error": "On compounds with a large volume per atom in our tests, it missed measured formation enthalpies by 0.06 eV per atom and volumes by 1.7% on average. Its competing phases and elements may have used any of our builds. Put on one zero, their energies agreed within 0.13 meV per atom in nine of ten, but about one magnetic run in fifty ended in another state."}}, "run_times": {"relaxation_and_ground_state": ["The learned potential PET-MAD, first guess at the structure, which DFT may not use (8 atoms): 11 s on 4 vCPUs (AMD EPYC).", "Our DFT code, r²SCAN+rVV10 single point, 2 runs (8 atoms): 7 s (25 k-points) and 13 s (49 k-points, spin-polarised) on 4 vCPUs (Intel Xeon).", "Our DFT code, r²SCAN+rVV10 relaxation (8 atoms, 49 k-points, 7 steps): 19 s on 4 vCPUs (Intel Xeon).", "Our DFT code, r²SCAN+rVV10 relaxation (8 atoms, 169 k-points, 5 steps): 7 s on 16 vCPUs (AMD EPYC).", "Our DFT code, r²SCAN+rVV10 single point with band energies, 2 runs (8 atoms, 49 k-points): 21 s (bands at 36 k-points) and 25 s (bands at 39 k-points) on 4 vCPUs (Intel Xeon).", "Our DFT code, r²SCAN+rVV10+SOC single point with band energies, 2 runs (8 atoms, 25 k-points): 8 s (bands at 10 k-points) and 13 s (with a search for the band edges over many further k-points) on 16 vCPUs (Intel Xeon).", "Together these used 14 vCPU-minutes."]}}